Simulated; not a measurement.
{"formula": "NaMgF3", "space_group": "Pnma", "property": "Seebeck coefficient against doping and temperature", "of": {"carriers": "electrons"}, "method": {"name": "Boltzmann equation at a constant relaxation time, on r²SCAN's bands with spin–orbit coupling", "program": "The DFT code and BoltzTraP2 26.3.1", "known_error": "In our only tests with gaps over 1 eV in r²SCAN, on three oxides and TiCoSb, whose gaps reach 2.2 eV, it fell short of all 14 measured coefficients, typically by a third."}, "notes": ["BoltzTraP2 interpolated the bands from 98 k-points that symmetry leaves distinct, and misses further points near the edges by about 2 meV.", "Each mass is that of one parabolic band with as many electrons and the same conductivity or Seebeck coefficient.", "The values without an axis are for grains of all orientations side by side.", "While one sign of carrier conducts, the coefficient depends on how the relaxation time changes with energy, and not on its length. The second set of values has scattering in proportion to the density of states, which in doped crystals missed measurements by more, nearly always falling short, and sometimes had the wrong sign.", "The highest power factor is sought among the dopings of 10¹⁷ to 10²¹ per cm³ that give the coefficient the carriers' own sign, and leave the Fermi level within 0.5 eV of the gap.", "Doping only moves the Fermi level in the static crystal's bands, which is crude at 10²¹ per cm³. Phonon drag and polarons are left out, and whether the crystal can be so doped or so heated isn't calculated.", "The remaining notes are on the crystal's structure and ground state.", "The gap of a halide in r²SCAN is typically 25 to 35% too narrow, by our tests."], "caution": "Some of these results are doubtful; see the notes after them.", "structure": {"cell": {"a": 5.483, "b": 7.622, "c": 5.318}, "sites": [["Na", "4c", 0.0523, 0.25, 0.486], ["Mg", "4a", 0, 0, 0], ["F", "4c", 0.469, 0.25, 0.595], ["F", "8d", 0.2039, 0.5498, 0.7009]], "relaxed_in": "r²SCAN", "starting_structure": "a measured one from the Crystallography Open Database"}, "values": {"net_doping_per_cm3": [1e+18, 1e+19, 1e+20, 1e+21], "seebeck_coefficient_microvolt_per_K": {"300 K": [-416, -225, -74, null], "600 K": [-506, -310, -133, null], "900 K": [-559, -362, -176, null]}, "seebeck_coefficient_with_scattering_by_density_of_states_microvolt_per_K": {"300 K": [-368, -182, -51, null], "600 K": [-459, -265, -98, null], "900 K": [-512, -316, -136, null]}, "seebeck_coefficient_by_axis_microvolt_per_K": {"a": {"300 K": [-416, -225, -74, null], "600 K": [-506, -310, -133, null], "900 K": [-559, -362, -176, null]}, "b": {"300 K": [-416, -224, -75, null], "600 K": [-506, -310, -133, null], "900 K": [-560, -363, -177, null]}, "c": {"300 K": [-416, -225, -74, null], "600 K": [-506, -310, -133, null], "900 K": [-559, -362, -176, null]}}, "conductivity_over_relaxation_time_1e18_per_ohm_m_s": {"300 K": [0.051, 0.51, 5.0, null], "600 K": [0.05, 0.5, 4.9, null], "900 K": [0.049, 0.49, 4.9, null]}, "conductivity_over_relaxation_time_by_axis_1e18_per_ohm_m_s": {"a": {"300 K": [0.051, 0.51, 5.0, null], "600 K": [0.05, 0.5, 4.9, null], "900 K": [0.049, 0.49, 4.9, null]}, "b": {"300 K": [0.051, 0.51, 5.0, null], "600 K": [0.05, 0.5, 4.9, null], "900 K": [0.049, 0.49, 4.9, null]}, "c": {"300 K": [0.051, 0.51, 5.0, null], "600 K": [0.05, 0.5, 5.0, null], "900 K": [0.05, 0.5, 4.9, null]}}, "fermi_level_above_the_conduction_band_bottom_eV": {"300 K": [-0.06, 0.01, 0.14, null], "600 K": [-0.17, -0.05, 0.12, null], "900 K": [-0.31, -0.13, 0.1, null]}, "conductivity_mass_in_electron_masses": {"300 K": [0.55, 0.56, 0.57, null], "600 K": [0.56, 0.56, 0.57, null], "900 K": [0.57, 0.57, 0.58, null]}, "seebeck_mass_in_electron_masses": {"300 K": [0.55, 0.55, 0.55, null], "600 K": [0.55, 0.55, 0.56, null], "900 K": [0.56, 0.56, 0.56, null]}, "highest_power_factor_over_relaxation_time_1e10_W_per_m_K2_s": {"300 K": 3.1, "600 K": 8.7, "900 K": 16}, "doping_at_that_power_factor_per_cm3": {"300 K": 4e+19, "600 K": 1e+20, "900 K": 2e+20}, "seebeck_coefficient_at_that_power_factor_microvolt_per_K": {"300 K": -129, "600 K": -130, "900 K": -131}, "gap_of_these_bands_eV": 8.04}, "ground_state": {"method": "r²SCAN", "program": "dft", "energy_above_hull_meV_per_atom": 0, "magnetic_order": "none"}, "notes_on_the_results": {"notes": ["The bands have a gap of 8.04 eV, against a gap of 8.04 eV without spin–orbit coupling.", "Within 0.3 eV of their bottom, the conduction bands have minima at Γ (one valley).", "A null Seebeck coefficient at one doping is where the Fermi level would lie over 0.5 eV beyond the gap, which wasn't calculated.", "The remaining notes are on the crystal's structure and ground state.", "Only estimates put some other structures of this formula higher, so one may still be lower. They rest partly on a stored DFT result in the DFT code's r²SCAN, and partly on a structure that a learned potential relaxed, and DFT didn't."]}, "run_times": {"this_property": ["r²SCAN+SOC single point with band energies, 3 runs (20 atoms, 36 k-points): from 12 s (bands at 21 k-points) to 18 s (bands at 60 k-points) on 16 vCPUs (AMD EPYC), summing to 46 s.", "BoltzTraP2, band interpolation and Boltzmann transport (20 atoms, 24 bands, 98 irreducible k-points): 9 s on 4 vCPUs (AMD EPYC).", "BoltzTraP2, band interpolation and search for valleys (20 atoms, 24 bands, 98 irreducible k-points): 5 s on 4 vCPUs (AMD EPYC).", "Together these used 13 vCPU-minutes."]}}